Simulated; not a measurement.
{"material": "amorphous BDyO₃ on GaN", "family": "amorphous insulators on GaN and silicon carbide", "design": {"channel": "GaN", "host": "Dy", "guest": "B", "share": 0.5, "nitrogen": 0}, "what": "one cell of amorphous BDyO₃", "formula": "Dy22B22O66", "method": "Quenched from the melt with the learned potential PET-MAD, which also gave the vibrations, and relaxed with its cell in r²SCAN (our DFT code). The gap with vibrations is from one snapshot, so its difference from the gap at rest is noisy. A gap is at Γ. It passes over one filled level for every 20 anions, and up to as many empty ones that are spread over fewer than ten atoms. The optical permittivity is from r²SCAN in VASP.", "check_against_measurements": {"summary": "Barriers for holes were compared with 18 photoemission values from three groups, mostly of simple oxides on GaN. A change of insulator within one group's values was 0.63 eV off, against 1.03 eV for predicting no change, but among the metal oxides alone it was hardly better than predicting no change. Barriers for electrons failed the same check (1.6 eV off, no better than no change), and oxynitrides, the interface's own dipole and the other properties are unchecked.", "properties": {"barrier for holes": {"bar": "missed, with an error in a change of 0.63 eV, where 0.5 was allowed and predicting no change gives 1.03", "least_change_taken_as_resolved": "0.65 eV"}}, "failed": {"barrier for electrons": "an error in a change of 1.63 eV, against a bar of 0.50 and 1.60 for predicting no change"}}, "known_limit": "Against 12 measured cases on GaN and SiC, ten of this method's conduction edges were within about 0.8 eV, as often high as low. MgO's was about 3 eV too low, and that of an oxide of Al and Ti 1.5 eV too high. So a change in the barrier for electrons between insulators was no better than predicting none. Where our DFT code holds a lanthanide's 4f shell in the core, it uses pslibrary's PAW files with an added f projector. That projector was set by agreement with VASP, so a repeat in VASP isn't wholly independent.", "caveats": ["The learned potential treated Dy as Y. DFT has Dy with its 4f shell in the core, so the edges leave out any 4f levels.", "By our own rule, a cell is partly crystallised if its cations' strongest Bragg peak is over half a perfect crystal's. Glassy ones have 0.15 to 0.4 of it, and some lie between.", "The hybrid's gaps of these glasses can miss those of real films by about 2 eV either way. Silica's is 9.9 eV against a measured 8.9 (Afanas'ev and Stesmans, 2000), and MgO's barriers on GaN are 2.3 eV for holes and 0.1 for electrons, against a measured 1.2 and 2.8 (Supardan and colleagues, 2019)."], "quench_ps": 14.1, "partly_crystallised": false, "density_g_cm3": 5.673, "optical_permittivity_zz": 3.011, "gap_ev": {"r2scan": 4.937, "hse06": 6.034, "dielectric_dependent_pbe0": 7.564, "dielectric_dependent_pbe0_with_vibrations": 7.227}, "cations": {"B": {"anions_around": 3.045, "median_bond_angstrom": 1.375}, "Dy": {"anions_around": 6.818, "median_bond_angstrom": 2.315}}, "largest_force_left_ev_angstrom": 0.055, "structure_from_learned_potential": {"lattice_angstrom": [[11.311, 0.0, 0.0], [0.0, 11.311, 0.0], [0.0, 0.0, 11.311]], "sites_fractional": [["Dy", 0.2799, 0.8498, 0.7683], ["O", 0.5338, 0.4311, 0.9481], ["O", 0.8493, 0.0898, 0.3854], ["Dy", 0.8691, 0.1396, 0.5775], ["B", 0.2474, 0.056, 0.9498], ["Dy", 0.6092, 0.0918, 0.785], ["O", 0.4227, 0.7399, 0.255], ["B", 0.3171, 0.7286, 0.5501], ["B", 0.0468, 0.7169, 0.7808], ["O", 0.0461, 0.0745, 0.5811], ["B", 0.971, 0.5152, 0.2207], ["O", 0.4138, 0.6696, 0.5109], ["Dy", 0.7026, 0.4356, 0.2548], ["B", 0.8991, 0.1581, 0.8263], ["B", 0.3798, 0.0554, 0.7088], ["B", 0.6923, 0.9589, 0.5363], ["O", 0.6203, 0.2601, 0.3433], ["Dy", 0.5051, 0.1838, 0.4926], ["B", 0.6551, 0.3465, 0.613], ["O", 0.4441, 0.7107, 0.7727], ["O", 0.253, 0.6705, 0.1517], ["O", 0.2314, 0.6716, 0.6244], ["O", 0.7378, 0.4329, 0.6452], ["Dy", 0.1208, 0.5782, 0.0302], ["O", 0.6008, 0.7861, 0.653], ["O", 0.6236, 0.0297, 0.9718], ["B", 0.4565, 0.7315, 0.8958], ["O", 0.9422, 0.5985, 0.1331], ["O", 0.0767, 0.3641, 0.6199], ["O", 0.745, 0.9916, 0.6458], ["O", 0.8113, 0.7604, 0.1529], ["O", 0.7849, 0.1486, 0.8567], ["O", 0.1793, 0.2733, 0.3405], ["Dy", 0.6789, 0.549, 0.911], ["Dy", 0.2863, 0.8621, 0.1076], ["Dy", 0.6856, 0.8605, 0.0219], ["O", 0.2546, 0.4278, 0.5345], ["O", 0.5984, 0.5835, 0.712], ["O", 0.4861, 0.9051, 0.1427], ["O", 0.9245, 0.2958, 0.0457], ["B", 0.8648, 0.2052, 0.3559], ["O", 0.187, 0.9546, 0.912], ["O", 0.0574, 0.6104, 0.7139], ["O", 0.7358, 0.5686, 0.1047], ["Dy", 0.4297, 0.4793, 0.454], ["Dy", 0.7883, 0.1583, 0.0524], ["O", 0.8113, 0.4066, 0.9041], ["O", 0.2075, 0.9245, 0.2834], ["Dy", 0.2756, 0.3796, 0.1919], ["O", 0.0108, 0.4488, 0.9224], ["B", 0.7218, 0.5649, 0.6582], ["O", 0.6389, 0.2984, 0.0819], ["O", 0.8023, 0.6007, 0.7577], ["B", 0.1196, 0.6243, 0.6031], ["O", 0.531, 0.2295, 0.9114], ["O", 0.3843, 0.3039, 0.3651], ["Dy", 0.9818, 0.9045, 0.9548], ["O", 0.7501, 0.6347, 0.5606], ["O", 0.0817, 0.8683, 0.1263], ["O", 0.5979, 0.0142, 0.4925], ["O", 0.5996, 0.5414, 0.3689], ["O", 0.2537, 0.452, 0.0122], ["O", 0.9141, 0.2792, 0.4349], ["B", 0.6855, 0.1889, 0.2758], ["O", 0.6604, 0.0886, 0.2185], ["O", 0.5456, 0.3708, 0.5687], ["O", 0.9326, 0.2408, 0.7416], ["O", 0.2493, 0.339, 0.731], ["O", 0.0056, 0.9036, 0.3273], ["B", 0.8249, 0.6457, 0.1325], ["Dy", 0.9291, 0.4465, 0.7425], ["B", 0.9158, 0.382, 0.966], ["Dy", 0.1794, 0.9848, 0.4733], ["O", 0.082, 0.7199, 0.8959], ["O", 0.5644, 0.7154, 0.9471], ["B", 0.5122, 0.8225, 0.2262], ["Dy", 0.8164, 0.9195, 0.2826], ["O", 0.385, 0.269, 0.0936], ["B", 0.0933, 0.8978, 0.2449], ["O", 0.0085, 0.8162, 0.7272], ["B", 0.1999, 0.3825, 0.6302], ["O", 0.2385, 0.1622, 0.8945], ["O", 0.3554, 0.7732, 0.9423], ["O", 0.0711, 0.5919, 0.503], ["B", 0.2846, 0.2353, 0.3869], ["Dy", 0.3483, 0.3294, 0.9058], ["O", 0.8914, 0.4841, 0.3034], ["B", 0.5723, 0.3217, 0.9826], ["O", 0.3044, 0.1324, 0.4465], ["O", 0.9853, 0.0832, 0.8638], ["Dy", 0.6103, 0.7174, 0.4526], ["O", 0.2985, 0.8462, 0.5473], ["O", 0.0856, 0.4767, 0.2192], ["O", 0.8479, 0.98, 0.091], ["O", 0.8037, 0.242, 0.253], ["Dy", 0.4949, 0.1114, 0.0924], ["O", 0.3199, 0.0421, 0.0445], ["O", 0.2636, 0.0352, 0.6759], ["O", 0.3561, 0.5386, 0.2771], ["B", 0.3434, 0.6468, 0.2268], ["Dy", 0.8093, 0.7937, 0.6837], ["B", 0.5495, 0.6957, 0.7083], ["O", 0.685, 0.2286, 0.6222], ["O", 0.4452, 0.1505, 0.6761], ["O", 0.8081, 0.8329, 0.8794], ["Dy", 0.1264, 0.1705, 0.7326], ["O", 0.7538, 0.868, 0.4792], ["O", 0.619, 0.8181, 0.2796], ["O", 0.4332, 0.9729, 0.7808], ["Dy", 0.0611, 0.4152, 0.4224]]}, "structure_after_r2scan": {"lattice_angstrom": [[11.175, -0.147, -0.07], [-0.147, 11.48, -0.27], [-0.07, -0.27, 11.118]], "sites_fractional": [["Dy", 0.2711, 0.8489, 0.761], ["O", 0.5411, 0.431, 0.9434], ["O", 0.8457, 0.088, 0.3784], ["Dy", 0.8672, 0.1421, 0.5783], ["B", 0.2422, 0.0579, 0.9576], ["Dy", 0.6112, 0.0855, 0.7813], ["O", 0.4491, 0.7272, 0.2672], ["B", 0.3155, 0.7213, 0.5482], ["B", 0.0456, 0.7125, 0.8022], ["O", 0.042, 0.0714, 0.5824], ["B", 0.98, 0.5174, 0.2261], ["O", 0.4126, 0.6644, 0.5079], ["Dy", 0.7104, 0.4376, 0.2503], ["B", 0.9034, 0.1572, 0.8321], ["B", 0.3766, 0.0524, 0.7112], ["B", 0.6909, 0.9589, 0.5306], ["O", 0.6235, 0.2758, 0.3571], ["Dy", 0.5027, 0.1828, 0.4927], ["B", 0.6542, 0.3487, 0.6128], ["O", 0.4426, 0.7163, 0.7615], ["O", 0.266, 0.6779, 0.156], ["O", 0.2311, 0.6671, 0.6256], ["O", 0.7391, 0.4394, 0.6357], ["Dy", 0.1274, 0.575, 0.0335], ["O", 0.6021, 0.7896, 0.6452], ["O", 0.6191, 0.0276, 0.9697], ["B", 0.4471, 0.7275, 0.8881], ["O", 0.955, 0.6054, 0.1476], ["O", 0.0795, 0.3538, 0.6214], ["O", 0.7477, 0.993, 0.6422], ["O", 0.8327, 0.7663, 0.1219], ["O", 0.7869, 0.1444, 0.8573], ["O", 0.1745, 0.268, 0.3338], ["Dy", 0.6805, 0.5564, 0.9053], ["Dy", 0.2724, 0.8631, 0.0944], ["Dy", 0.6754, 0.8625, 0.0245], ["O", 0.2539, 0.4269, 0.5321], ["O", 0.6004, 0.5915, 0.7068], ["O", 0.4733, 0.8924, 0.1368], ["O", 0.909, 0.3049, 0.0437], ["B", 0.8609, 0.2022, 0.3548], ["O", 0.185, 0.9529, 0.9158], ["O", 0.0724, 0.6056, 0.7406], ["O", 0.7472, 0.5724, 0.1027], ["Dy", 0.4355, 0.4743, 0.453], ["Dy", 0.7781, 0.1592, 0.0547], ["O", 0.8035, 0.4101, 0.8932], ["O", 0.2195, 0.9157, 0.2877], ["Dy", 0.2749, 0.3754, 0.1898], ["O", 0.0041, 0.4518, 0.9253], ["B", 0.7252, 0.5712, 0.6502], ["O", 0.6462, 0.3136, 0.0864], ["O", 0.8102, 0.6068, 0.7515], ["B", 0.1178, 0.6159, 0.6205], ["O", 0.5422, 0.2286, 0.9126], ["O", 0.3826, 0.2992, 0.3607], ["Dy", 0.9708, 0.9062, 0.9617], ["O", 0.748, 0.6399, 0.5525], ["O", 0.0731, 0.8792, 0.1353], ["O", 0.5952, 0.0138, 0.4905], ["O", 0.601, 0.5407, 0.3647], ["O", 0.2555, 0.4466, 0.0094], ["O", 0.9127, 0.276, 0.439], ["B", 0.6741, 0.2008, 0.2798], ["O", 0.6327, 0.1064, 0.2173], ["O", 0.5399, 0.3679, 0.5755], ["O", 0.937, 0.2401, 0.7502], ["O", 0.2598, 0.3315, 0.7244], ["O", 0.0185, 0.9039, 0.3465], ["B", 0.8401, 0.6506, 0.1248], ["Dy", 0.93, 0.447, 0.738], ["B", 0.9046, 0.3864, 0.9626], ["Dy", 0.1809, 0.9807, 0.4782], ["O", 0.0593, 0.722, 0.9235], ["O", 0.5533, 0.7124, 0.9462], ["B", 0.5166, 0.8179, 0.2166], ["Dy", 0.8318, 0.9126, 0.2804], ["O", 0.3933, 0.276, 0.088], ["B", 0.1007, 0.8984, 0.2556], ["O", 0.0196, 0.8068, 0.7381], ["B", 0.204, 0.3758, 0.6274], ["O", 0.2479, 0.1571, 0.8955], ["O", 0.34, 0.7621, 0.931], ["O", 0.0521, 0.5756, 0.5282], ["B", 0.2798, 0.2326, 0.3825], ["Dy", 0.3585, 0.3301, 0.9012], ["O", 0.8998, 0.48, 0.3056], ["B", 0.5811, 0.3267, 0.9832], ["O", 0.2978, 0.1355, 0.4466], ["O", 0.9891, 0.085, 0.8702], ["Dy", 0.6048, 0.72, 0.4369], ["O", 0.295, 0.8369, 0.5463], ["O", 0.0945, 0.4786, 0.2211], ["O", 0.8387, 0.9878, 0.0991], ["O", 0.7986, 0.2408, 0.2542], ["Dy", 0.4845, 0.1142, 0.0833], ["O", 0.3001, 0.0508, 0.066], ["O", 0.2591, 0.0301, 0.6743], ["O", 0.3564, 0.5374, 0.276], ["B", 0.3541, 0.6462, 0.2314], ["Dy", 0.8124, 0.7974, 0.6772], ["B", 0.5503, 0.7007, 0.6999], ["O", 0.6851, 0.2339, 0.6231], ["O", 0.4455, 0.1439, 0.6775], ["O", 0.7973, 0.8416, 0.8727], ["Dy", 0.1273, 0.1717, 0.7344], ["O", 0.7509, 0.8688, 0.4697], ["O", 0.635, 0.8222, 0.2513], ["O", 0.427, 0.974, 0.7855], ["Dy", 0.0607, 0.4078, 0.4236]]}, "run_times": ["r²SCAN and HSE06 on the channel's crystal in our DFT code (4 atoms): 11 s on 16 vCPUs (Intel Xeon).", "melt, quench and vibrations of the glass with PET-MAD, 6 runs (110 atoms): 1,950 to 2,442 s each on 4 vCPUs (AMD EPYC).", "r²SCAN relaxation of the glass in our DFT code, 6 runs (110 atoms): 220 to 548 s each on 16 vCPUs (Intel Xeon).", "levels of the glass in our DFT code, once with HSE06 and twice with dielectric-dependent PBE0, 6 runs (110 atoms): 208 to 405 s each on 16 vCPUs (AMD EPYC, Intel Xeon).", "melt and quench of the insulator on the channel with PET-MAD, 10 runs (292 atoms): 852 to 3,991 s each on 16 vCPUs (AMD EPYC, Intel Xeon).", "r²SCAN relaxation of the stack in our DFT code, 10 runs (382 atoms): 375 to 1,907 s each on 16 vCPUs (AMD EPYC, Intel Xeon)."]}